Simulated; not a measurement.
{"material": "Zn₀.₂₅Cd₀.₇₅S/Ge on Ge(110)", "family": "junctions between semiconductors of different families", "design": {"substrate": "Ge", "face": "110", "first": "Zn0.25Cd0.75S", "second": "Ge"}, "junction": "Zn₀.₂₅Cd₀.₇₅S/Ge on Ge(110)", "substrate": "Ge", "face": "110", "method": "VASP. Each layer is strained to the substrate's lattice and relaxed in r²SCAN+rVV10. Its band edges are HSE06's, plus the shift that spin–orbit coupling gives the valence edge in r²SCAN. A superlattice of the two, relaxed in r²SCAN, lines them up. An alloy's conduction edge is the centre of its lowest unfolded valley. Its valence edge comes from the centre of its cell's three top levels, split again by the standard three-band formula, with its parents' calculated splitting under this strain and the cell's own strength of spin–orbit coupling.", "check_against_measurements": {"summary": "Against 14 measured junctions between families, the barrier for holes missed by 0.38 eV on average and by up to 0.75. Ten have germanium or its tin alloy as one side, six of them from one laboratory, and all ten steps came out too large in size. Only two join a III–V to a II–VI, and both came out about 0.2 eV too small. The other two, with silicon and copper chloride, came out 0.6 eV too small, and silicon-rich layers were left out of these rules after that was seen. Ten were measured on (001), where the offset depends on the interface's make-up, and all were calculated on (110). Barriers for electrons missed by 0.34 on average, their changes were no better than predicting none, and the gaps weren't scored.", "properties": {"barrier for holes": {"bar": "missed, with values 0.38 eV off on average against a bar of 0.34, though its error in a change is 0.17 where predicting no change has 0.49", "least_change_taken_as_resolved": "0.65 eV"}}, "failed": {"barrier for electrons": "an error in a change of 0.34 eV, against a bar of 0.17 and 0.33 for predicting no change"}}, "limits": "The atoms are at rest and the interfaces abrupt. Each layer is taken as coherent and uniform, whether or not it could be grown so. This method's gaps are mostly too small, by up to about 0.3 eV in cubic III–V compounds, 0.5 in cubic II–VI ones and 0.9 in ZnO, so it can close a narrow gap that is really open. Real interfaces between families mix and dope each other, which is left out. Against the centre of the top levels in cells of 256 atoms, in r²SCAN without spin–orbit coupling, an alloy's valence edge was mostly within 0.04 eV, but up to 0.12 too low in alloys of very unlike anions, whose highest, partly localised level lay up to 0.18 above it. The small cell also mixes the valleys, so the conduction edge can lie 0.3 eV above the cell's lowest level, and is then uncertain by about 0.1.", "definition": "A barrier is the step in energy that a carrier meets in passing from the first layer into the second, as the mean of the superlattice's two interfaces. For electrons it is the second layer's conduction edge less the first's, and for holes the first layer's valence edge less the second's.", "barriers_eV": {"HSE06": {"electrons": 0.324, "holes": -1.809}, "HSE06 with spin–orbit coupling": {"electrons": 0.324, "holes": -1.897}}, "alignment_as_calculated": "of type II, with electrons in the first layer and holes in the second, whose edges lie 0.39 eV apart (within the method's error of touching), though its smaller barrier is near enough to zero for the method's error to change the type", "first_layer": {"material": "Zn0.25Cd0.75S", "cell": "one special quasirandom structure of 32 atoms", "unstrained_a_by_Vegards_law_A": 5.74, "mean_strain_in_plane_percent": -1.57, "strain_along_growth_axis_percent": 1.57, "mean_tensile_stress_in_plane_GPa": -1.3, "mean_bond_lengths_A": {"Cd–S": 2.521, "Zn–S": 2.343}, "band_gap_eV": {"HSE06": 2.296, "HSE06 with spin–orbit coupling": 2.289}, "HSE06_valleys_above_conduction_edge_eV": {"Γ": [0.0], "L": [1.9, 1.9, 1.68, 1.69], "X": [2.06, 2.06, 1.87], "Δ": [2.17, 2.17, 2.02]}, "splitting_of_top_two_valence_bands_from_its_parents_under_this_strain_eV": 0.039, "small_cells_own_highest_level_above_the_valence_edge_eV": 0.006, "structure_before_relaxing": {"cell_A": [[7.99, 0.0, 0.0], [0.0, 11.3, 0.0], [0.0, 0.0, 8.195]], "symbols": ["Zn", "S", "Zn", "S", "Cd", "S", "Cd", "S", "Cd", "S", "Zn", "S", "Cd", "S", "Cd", "S", "Cd", "S", "Zn", "S", "Cd", "S", "Cd", "S", "Cd", "S", "Cd", "S", "Cd", "S", "Cd", "S"], "positions_A": [[0.0, 0.0, 1.024], [0.0, 1.412, 3.073], [1.998, 2.825, 3.073], [1.998, 4.238, 1.024], [0.0, 0.0, 5.122], [0.0, 1.412, 7.171], [1.998, 2.825, 7.171], [1.998, 4.238, 5.122], [0.0, 5.65, 1.024], [0.0, 7.062, 3.073], [1.998, 8.475, 3.073], [1.998, 9.888, 1.024], [0.0, 5.65, 5.122], [0.0, 7.062, 7.171], [1.998, 8.475, 7.171], [1.998, 9.888, 5.122], [3.995, 0.0, 1.024], [3.995, 1.412, 3.073], [5.993, 2.825, 3.073], [5.993, 4.238, 1.024], [3.995, 0.0, 5.122], [3.995, 1.412, 7.171], [5.993, 2.825, 7.171], [5.993, 4.238, 5.122], [3.995, 5.65, 1.024], [3.995, 7.062, 3.073], [5.993, 8.475, 3.073], [5.993, 9.888, 1.024], [3.995, 5.65, 5.122], [3.995, 7.062, 7.171], [5.993, 8.475, 7.171], [5.993, 9.888, 5.122]]}, "structure_after_relaxing": {"cell_A": [[7.99, 0.0, 0.0], [0.0, 11.3, 0.0], [0.0, 0.0, 8.245]], "symbols": ["Zn", "S", "Zn", "S", "Cd", "S", "Cd", "S", "Cd", "S", "Zn", "S", "Cd", "S", "Cd", "S", "Cd", "S", "Zn", "S", "Cd", "S", "Cd", "S", "Cd", "S", "Cd", "S", "Cd", "S", "Cd", "S"], "positions_A": [[0.026, 0.047, 1.109], [-0.0, 1.489, 2.976], [1.973, 2.784, 3.064], [2.001, 4.106, 1.154], [0.031, 0.086, 5.095], [0.022, 1.255, 7.347], [1.972, 2.835, 7.227], [1.985, 4.065, 5.02], [0.018, 5.638, 1.096], [0.111, 7.152, 3.093], [1.971, 8.536, 3.072], [1.881, 9.903, 1.167], [0.016, 5.629, 5.088], [0.006, 6.977, 7.214], [1.981, 8.551, 7.245], [1.99, 9.799, 5.03], [3.964, 0.042, 1.097], [3.998, 1.594, 3.08], [6.018, 2.803, 3.065], [5.993, 4.136, 1.155], [3.96, 0.061, 5.071], [3.992, 1.362, 7.21], [6.035, 2.821, 7.229], [6.004, 4.096, 5.021], [3.98, 5.647, 1.086], [3.872, 7.184, 3.078], [6.001, 8.528, 3.078], [6.108, 10.01, 1.052], [3.977, 5.626, 5.077], [3.991, 7.008, 7.209], [6.011, 8.527, 7.257], [5.996, 9.908, 5.162]]}}, "second_layer": {"material": "Ge", "cell": "four atoms", "unstrained_a_by_Vegards_law_A": 5.65, "mean_strain_in_plane_percent": 0.0, "strain_along_growth_axis_percent": -0.0, "mean_tensile_stress_in_plane_GPa": -0.1, "mean_bond_lengths_A": {"Ge–Ge": 2.447}, "band_gap_eV": {"HSE06": 0.812, "HSE06 with spin–orbit coupling": 0.716}, "HSE06_valleys_above_conduction_edge_eV": {"L": [-0.0, -0.0, 0.0, 0.0], "Γ": [0.09], "Δ": [0.24, 0.24, 0.24], "X": [0.44, 0.44, 0.44]}, "r2SCAN_splitting_of_top_two_valence_bands_eV": 0.0, "structure_before_relaxing": {"cell_A": [[3.995, 0.0, 0.0], [0.0, 5.65, 0.0], [0.0, 0.0, 3.995]], "symbols": ["Ge", "Ge", "Ge", "Ge"], "positions_A": [[0.0, 0.0, 0.999], [0.0, 1.412, 2.996], [1.998, 2.825, 2.996], [1.998, 4.238, 0.999]]}, "structure_after_relaxing": {"cell_A": [[3.995, 0.0, 0.0], [0.0, 5.65, 0.0], [0.0, 0.0, 3.995]], "symbols": ["Ge", "Ge", "Ge", "Ge"], "positions_A": [[0.0, 0.0, 0.999], [0.0, 1.412, 2.996], [1.998, 2.825, 2.996], [1.998, 4.238, 0.999]]}}, "superlattice_before_relaxing": {"cell_A": [[7.99, 0.0, 0.0], [0.0, 11.3, 0.0], [0.0, 0.0, 32.471]], "symbols": ["Zn", "S", "Zn", "S", "Cd", "S", "Cd", "S", "Cd", "S", "Zn", "S", "Cd", "S", "Cd", "S", "Cd", "S", "Zn", "S", "Cd", "S", "Cd", "S", "Cd", "S", "Cd", "S", "Cd", "S", "Cd", "S", "Zn", "S", "Zn", "S", "Cd", "S", "Cd", "S", "Cd", "S", "Zn", "S", "Cd", "S", "Cd", "S", "Cd", "S", "Zn", "S", "Cd", "S", "Cd", "S", "Cd", "S", "Cd", "S", "Cd", "S", "Cd", "S", "Ge", "Ge", "Ge", "Ge", "Ge", "Ge", "Ge", "Ge", "Ge", "Ge", "Ge", "Ge", "Ge", "Ge", "Ge", "Ge", "Ge", "Ge", "Ge", "Ge", "Ge", "Ge", "Ge", "Ge", "Ge", "Ge", "Ge", "Ge", "Ge", "Ge", "Ge", "Ge", "Ge", "Ge", "Ge", "Ge", "Ge", "Ge", "Ge", "Ge", "Ge", "Ge", "Ge", "Ge", "Ge", "Ge", "Ge", "Ge", "Ge", "Ge", "Ge", "Ge", "Ge", "Ge", "Ge", "Ge", "Ge", "Ge", "Ge", "Ge", "Ge", "Ge", "Ge", "Ge"], "positions_A": [[0.026, 0.047, 1.109], [7.99, 1.489, 2.976], [1.973, 2.784, 3.064], [2.001, 4.106, 1.154], [0.031, 0.086, 5.095], [0.022, 1.255, 7.347], [1.972, 2.835, 7.227], [1.985, 4.065, 5.02], [0.018, 5.638, 1.096], [0.111, 7.152, 3.093], [1.971, 8.536, 3.072], [1.881, 9.903, 1.167], [0.016, 5.629, 5.088], [0.006, 6.977, 7.214], [1.981, 8.551, 7.245], [1.99, 9.799, 5.03], [3.964, 0.042, 1.097], [3.998, 1.594, 3.08], [6.018, 2.803, 3.065], [5.993, 4.136, 1.155], [3.96, 0.061, 5.071], [3.992, 1.362, 7.21], [6.035, 2.821, 7.229], [6.004, 4.096, 5.021], [3.98, 5.647, 1.086], [3.872, 7.184, 3.078], [6.001, 8.528, 3.078], [6.108, 10.01, 1.052], [3.977, 5.626, 5.077], [3.991, 7.008, 7.209], [6.011, 8.527, 7.257], [5.996, 9.908, 5.162], [0.026, 0.047, 9.354], [7.99, 1.489, 11.221], [1.973, 2.784, 11.309], [2.001, 4.106, 9.399], [0.031, 0.086, 13.34], [0.022, 1.255, 15.592], [1.972, 2.835, 15.472], [1.985, 4.065, 13.265], [0.018, 5.638, 9.341], [0.111, 7.152, 11.338], [1.971, 8.536, 11.317], [1.881, 9.903, 9.412], [0.016, 5.629, 13.333], [0.006, 6.977, 15.459], [1.981, 8.551, 15.491], [1.99, 9.799, 13.275], [3.964, 0.042, 9.343], [3.998, 1.594, 11.326], [6.018, 2.803, 11.31], [5.993, 4.136, 9.401], [3.96, 0.061, 13.316], [3.992, 1.362, 15.455], [6.035, 2.821, 15.475], [6.004, 4.096, 13.266], [3.98, 5.647, 9.331], [3.872, 7.184, 11.323], [6.001, 8.528, 11.323], [6.108, 10.01, 9.298], [3.977, 5.626, 13.322], [3.991, 7.008, 15.454], [6.011, 8.527, 15.503], [5.996, 9.908, 13.408], [7.99, 0.0, 17.489], [7.99, 1.412, 19.487], [1.998, 2.825, 19.487], [1.998, 4.238, 17.489], [7.99, 0.0, 21.484], [7.99, 1.412, 23.482], [1.998, 2.825, 23.482], [1.998, 4.238, 21.484], [7.99, 0.0, 25.48], [7.99, 1.412, 27.477], [1.998, 2.825, 27.477], [1.998, 4.238, 25.48], [7.99, 0.0, 29.475], [7.99, 1.412, 31.472], [1.998, 2.825, 31.472], [1.998, 4.238, 29.475], [7.99, 5.65, 17.489], [7.99, 7.062, 19.487], [1.998, 8.475, 19.487], [1.998, 9.888, 17.489], [7.99, 5.65, 21.484], [7.99, 7.062, 23.482], [1.998, 8.475, 23.482], [1.998, 9.888, 21.484], [7.99, 5.65, 25.48], [7.99, 7.062, 27.477], [1.998, 8.475, 27.477], [1.998, 9.888, 25.48], [7.99, 5.65, 29.475], [7.99, 7.062, 31.472], [1.998, 8.475, 31.472], [1.998, 9.888, 29.475], [3.995, 0.0, 17.489], [3.995, 1.412, 19.487], [5.993, 2.825, 19.487], [5.993, 4.238, 17.489], [3.995, 0.0, 21.484], [3.995, 1.412, 23.482], [5.993, 2.825, 23.482], [5.993, 4.238, 21.484], [3.995, 0.0, 25.48], [3.995, 1.412, 27.477], [5.993, 2.825, 27.477], [5.993, 4.238, 25.48], [3.995, 0.0, 29.475], [3.995, 1.412, 31.472], [5.993, 2.825, 31.472], [5.993, 4.238, 29.475], [3.995, 5.65, 17.489], [3.995, 7.062, 19.487], [5.993, 8.475, 19.487], [5.993, 9.888, 17.489], [3.995, 5.65, 21.484], [3.995, 7.062, 23.482], [5.993, 8.475, 23.482], [5.993, 9.888, 21.484], [3.995, 5.65, 25.48], [3.995, 7.062, 27.477], [5.993, 8.475, 27.477], [5.993, 9.888, 25.48], [3.995, 5.65, 29.475], [3.995, 7.062, 31.472], [5.993, 8.475, 31.472], [5.993, 9.888, 29.475]]}, "superlattice_after_relaxing": {"cell_A": [[7.99, 0.0, 0.0], [0.0, 11.3, 0.0], [0.0, 0.0, 32.471]], "symbols": ["Zn", "S", "Zn", "S", "Cd", "S", "Cd", "S", "Cd", "S", "Zn", "S", "Cd", "S", "Cd", "S", "Cd", "S", "Zn", "S", "Cd", "S", "Cd", "S", "Cd", "S", "Cd", "S", "Cd", "S", "Cd", "S", "Zn", "S", "Zn", "S", "Cd", "S", "Cd", "S", "Cd", "S", "Zn", "S", "Cd", "S", "Cd", "S", "Cd", "S", "Zn", "S", "Cd", "S", "Cd", "S", "Cd", "S", "Cd", "S", "Cd", "S", "Cd", "S", "Ge", "Ge", "Ge", "Ge", "Ge", "Ge", "Ge", "Ge", "Ge", "Ge", "Ge", "Ge", "Ge", "Ge", "Ge", "Ge", "Ge", "Ge", "Ge", "Ge", "Ge", "Ge", "Ge", "Ge", "Ge", "Ge", "Ge", "Ge", "Ge", "Ge", "Ge", "Ge", "Ge", "Ge", "Ge", "Ge", "Ge", "Ge", "Ge", "Ge", "Ge", "Ge", "Ge", "Ge", "Ge", "Ge", "Ge", "Ge", "Ge", "Ge", "Ge", "Ge", "Ge", "Ge", "Ge", "Ge", "Ge", "Ge", "Ge", "Ge", "Ge", "Ge", "Ge", "Ge"], "positions_A": [[0.036, -0.059, 0.996], [7.989, 1.243, 2.978], [1.978, 2.523, 3.003], [2.001, 3.921, 1.084], [0.02, -0.165, 5.087], [0.017, 1.01, 7.321], [1.971, 2.586, 7.166], [1.978, 3.816, 4.956], [0.014, 5.549, 0.951], [0.106, 6.891, 3.104], [1.968, 8.255, 3.042], [1.883, 9.698, 1.116], [0.011, 5.379, 5.099], [-0.0, 6.721, 7.222], [1.975, 8.296, 7.184], [1.981, 9.558, 4.975], [3.946, -0.047, 0.958], [3.996, 1.337, 3.09], [6.012, 2.533, 3.028], [5.994, 3.942, 1.114], [3.961, -0.2, 5.076], [3.986, 1.103, 7.211], [6.024, 2.568, 7.172], [6.0, 3.849, 4.967], [3.984, 5.554, 0.971], [3.868, 6.924, 3.111], [5.996, 8.254, 2.984], [6.103, 9.816, 0.962], [3.971, 5.367, 5.094], [3.986, 6.757, 7.21], [6.006, 8.275, 7.184], [5.995, 9.645, 5.077], [0.022, -0.223, 9.31], [7.986, 1.224, 11.173], [1.971, 2.524, 11.24], [1.996, 3.854, 9.344], [0.017, -0.173, 13.302], [-0.0, 1.182, 15.494], [1.987, 2.808, 15.538], [1.978, 3.793, 13.19], [0.012, 5.392, 9.365], [0.108, 6.895, 11.375], [1.966, 8.285, 11.27], [1.877, 9.636, 9.358], [0.017, 5.352, 13.378], [0.003, 6.81, 15.492], [2.004, 8.447, 15.49], [1.989, 9.569, 13.2], [3.959, -0.218, 9.35], [3.994, 1.325, 11.342], [6.014, 2.537, 11.231], [5.986, 3.885, 9.341], [3.96, -0.181, 13.375], [3.991, 1.2, 15.53], [5.998, 2.815, 15.496], [5.997, 3.851, 13.159], [3.975, 5.402, 9.339], [3.866, 6.932, 11.336], [5.998, 8.276, 11.273], [6.102, 9.744, 9.241], [3.963, 5.341, 13.319], [3.987, 6.787, 15.463], [5.981, 8.416, 15.565], [5.986, 9.655, 13.358], [7.991, 0.122, 17.574], [7.992, 1.68, 19.483], [1.998, 3.088, 19.55], [1.995, 4.407, 17.513], [7.995, 0.25, 21.486], [7.998, 1.661, 23.492], [2.002, 3.076, 23.538], [2.001, 4.488, 21.544], [7.999, 0.252, 25.498], [7.999, 1.674, 27.49], [2.009, 3.082, 27.545], [2.005, 4.488, 25.534], [7.996, 0.258, 29.473], [8.009, 1.46, 31.585], [1.979, 2.906, 31.441], [1.996, 4.505, 29.558], [7.988, 5.784, 17.587], [7.989, 7.339, 19.489], [1.998, 8.74, 19.543], [2.0, 10.037, 17.489], [7.994, 5.899, 21.481], [7.996, 7.316, 23.48], [2.003, 8.728, 23.537], [2.002, 10.139, 21.54], [7.999, 5.897, 25.471], [7.996, 7.306, 27.459], [2.009, 8.707, 27.542], [2.007, 10.136, 25.542], [7.993, 5.912, 29.453], [7.989, 7.213, 31.494], [1.983, 8.622, 31.475], [2.001, 10.151, 29.536], [3.993, 0.126, 17.593], [3.995, 1.684, 19.491], [5.994, 3.086, 19.541], [5.993, 4.398, 17.496], [3.999, 0.25, 21.485], [3.999, 1.666, 23.482], [5.999, 3.074, 23.538], [5.998, 4.486, 21.54], [4.001, 0.253, 25.474], [4.001, 1.665, 27.462], [5.996, 3.079, 27.55], [6.001, 4.488, 25.537], [4.002, 0.252, 29.438], [3.995, 1.558, 31.469], [6.026, 2.896, 31.477], [6.006, 4.49, 29.575], [3.996, 5.782, 17.574], [3.998, 7.338, 19.484], [5.994, 8.744, 19.562], [5.989, 10.043, 17.519], [4.0, 5.898, 21.481], [4.001, 7.316, 23.485], [5.999, 8.728, 23.537], [5.997, 10.142, 21.551], [4.003, 5.897, 25.48], [4.004, 7.289, 27.484], [5.996, 8.709, 27.517], [5.998, 10.141, 25.531], [4.004, 5.913, 29.505], [4.007, 7.254, 31.54], [6.016, 8.634, 31.418], [6.002, 10.153, 29.495]]}, "run_times": ["r²SCAN+rVV10 relaxation of a strained layer in VASP, 2 runs (4 to 32 atoms): 65 to 2,777 s each on 16 vCPUs (AMD EPYC, Intel Xeon).", "r²SCAN and HSE06 levels of a strained layer in VASP, 2 runs (4 to 32 atoms): 246 to 2,034 s each on 16 vCPUs (AMD EPYC, Intel Xeon).", "r²SCAN levels of a strained layer, without and with spin–orbit coupling, in VASP, 2 runs (4 to 32 atoms): 62 to 765 s each on 16 vCPUs (AMD EPYC, Intel Xeon).", "r²SCAN relaxation of the superlattice in VASP, 2 runs (128 atoms): 4,659 to 4,676 s each on 60 vCPUs (AMD EPYC)."]}